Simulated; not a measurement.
{"formula": "CsH2PO4", "space_group": "P2_1", "property": "relaxed structure and formation energy", "method": {"name": "r²SCAN", "program": "dft", "known_error": "On oxides and halides in our tests, it missed measured formation enthalpies by 0.07 eV per atom and volumes by 1% on average. Its competing phases and elements may have used one too. Put on one zero, their energies agreed within 0.13 meV per atom in nine of ten, but about one magnetic run in fifty ended in another state."}, "notes": ["The hull is built from a list of measured and predicted phases of these elements, in the same method. Most of those were relaxed by a learned potential and then loosely by DFT, which in a few left the potential's cell as it was.", "The formation energy leaves out zero-point energy, which matters with so much hydrogen.", "A label such as H1 counts that element's sites, in the structure's order.", "The formation energy is relative to bcc Cs, H₂ molecules, black P (measured enthalpies usually start from red P or else from white P, which lies higher) and O₂ molecules.", "The gap in r²SCAN is typically 20 to 30% too narrow, by our tests."], "structure": {"cell": {"a": 4.917, "b": 6.312, "c": 7.988, "beta": 108.83}, "sites": [["Cs", "2a", 0.0235, 0, 0.2648], ["H", "2a", 0.1771, 0.4931, 0.3542], ["H", "2a", 0.5146, 0.2337, -0.0284], ["P", "2a", 0.4719, 0.9871, 0.7622], ["O", "2a", 0.1515, 0.9944, 0.6761], ["O", "2a", 0.3923, 0.4956, 0.392], ["O", "2a", 0.4135, 0.2964, 0.1211], ["O", "2a", 0.413, 0.6988, 0.1323]], "relaxed_in": "r²SCAN", "before_relaxation": {"source": "a measured one, of the deuterated compound, from the Crystallography Open Database", "space_group": "P2_1", "cell": {"a": 4.883, "b": 6.372, "c": 7.906, "beta": 107.73}, "sites": [["Cs", "2a", 0.0316, 0, 0.2647], ["H", "2a", 0.22, 0.5, 0.361], ["H", "2a", 0.5, 0.25, 0], ["P", "2a", 0.4712, 0.987, 0.761], ["O", "2a", 0.1537, 0.9944, 0.6763], ["O", "2a", 0.3894, 0.497, 0.3942], ["O", "2a", 0.4007, 0.308, 0.124], ["O", "2a", 0.433, 0.704, 0.136]]}}, "values": {"formation_energy_eV_per_atom": -1.963, "energy_above_hull_meV_per_atom": 0, "cohesive_energy_eV_per_atom": 4.48, "band_gap_eV": 5.97, "gap_is_direct": false, "least_direct_gap_eV": 6.06, "density_g_per_cm3": 3.25, "volume_Å3_per_atom": 14.67, "magnetic_order": "none", "dimensions_of_bonding": 3, "is_polar": true, "nearest_neighbours_Å": {"H–O": 1.0, "P–O": 1.5, "Cs–O": 3.12}, "neighbours": {"Cs": "13 O at 3.12 to 3.91 Å", "H1": "1 O at 1.00 Å, facing 1 O at 1.55 Å (O–H···O 172°)", "H2": "1 O at 1.03 Å, facing 1 O at 1.49 Å (O–H···O 177°)", "P": "4 O (1 at 1.50, 1 at 1.52 and 2 at 1.58 Å)", "O1": "1 P at 1.50 Å and 3 Cs (1 at 3.14, 1 at 3.31 and 1 at 3.38 Å)", "O2": "1 H at 1.00 Å, 1 P at 1.58 Å and 4 Cs at 3.27 to 3.91 Å", "O3": "1 H at 1.49 Å (bonded to another atom), 1 P at 1.52 Å and 3 Cs (1 at 3.15, 1 at 3.39 and 1 at 3.40 Å)", "O4": "1 H at 1.03 Å, 1 P at 1.58 Å and 3 Cs (1 at 3.12, 1 at 3.42 and 1 at 3.44 Å)"}, "shortest_distances_of_other_pairs_Å": {"Cs–P": 3.87}, "lowest_mixture_of_other_formulas": [{"formula": "Cs3(HPO4)(H2PO4)", "space_group": "Cm", "share_of_atoms": 0.5, "formation_energy_eV_per_atom": -2.09, "structure_is_by_analogy": true}, {"formula": "Cs(H3PO4)(H2PO4)", "space_group": "P2_1/c", "share_of_atoms": 0.5, "formation_energy_eV_per_atom": -1.805, "structure_is_from": "the Materials Project"}], "energy_above_that_mixture_meV_per_atom": -16}, "measured": ["Measured at an unlisted temperature: a = 4.883 Å, b = 6.372 Å, c = 7.906 Å and β = 107.73° (Itoh et al., Journal of the Physical Society of Japan 52, 2626, 1983; COD 1535907). That crystal had deuterium in place of hydrogen. The relaxed volume is 0.1% larger. In the measured cell, the relaxed fractional coordinates put every atom but H within 0.10 Å of its measured place, and every H within 0.27 Å. A measured place of H is often rough, above all where it was found with X-rays, which hardly see H and put it too near the atom that it is bonded to.", "Measured on CsH2PO4 (monoclinic, P21/m): density 3.2 g/cm³.", "Measured on CsH2PO4 (P21/m): formation enthalpy -2.027 eV/atom (298 K).", "Measured on CsH2PO4 (P21/m): formation enthalpy -374 kcal/mol (298 K).", "Measured: volume 14.64 Å³/atom (diffraction)."], "notes_on_the_results": {"notes": ["DFT reaches this structure both by itself and after a learned potential has taken the relaxation's first steps. No distortion of lower symmetry was looked for, except any that an order of spins or orbitals brings, so the crystal may be unstable against one.", "Another structure of this formula, one from the Materials Project in space group P2_1/c, is level with the crystal, and has nearly the same volume.", "The relaxed crystal is itself among the listed phases, one from the Materials Project, and the Materials Project or the COD lists a sample in its space group.", "No moments survive from a start with parallel spins.", "The band gap is indirect, from the zone-boundary point k = (0.5, 0, 0) to Γ. The least direct gap lies at Γ. Here k is in the reciprocal axes of the conventional cell."]}, "run_times": {"relaxation_and_ground_state": ["r²SCAN single point, 2 runs (16 atoms, 40 k-points, spin-polarised): 21 s each on 4 vCPUs (AMD EPYC).", "r²SCAN single point (16 atoms, 162 k-points): 9 s on 16 vCPUs (AMD EPYC).", "r²SCAN relaxation (16 atoms, 40 k-points, 6 steps): 11 s on 16 vCPUs (AMD EPYC).", "r²SCAN relaxation (16 atoms, 24 k-points, 9 steps): 30 s on 4 vCPUs (AMD EPYC).", "r²SCAN single point with band energies (16 atoms, 40 k-points, bands at 104 k-points): 15 s on 16 vCPUs (AMD EPYC).", "r²SCAN single point with band energies (16 atoms, 40 k-points, bands at 20 k-points): 16 s on 4 vCPUs (AMD EPYC).", "Together these used 15 vCPU-minutes."]}}